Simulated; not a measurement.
{"formula": "ZrNiSn", "space_group": "F-43m", "property": "the gap's shift by zero-point motion and by warming, and its slope", "method": {"name": "the gap with temperature, starting from the crystal as relaxed in r²SCAN", "program": "VASP 6.6.1; our DFT code; the learned potential PET-OMAD; the learned potential PET-MAD", "settings": {"functional": "r2SCAN"}, "run_in": "r²SCAN", "by_quantity": ["band gap: r²SCAN's gap plus its shift to 300 K, by r²SCAN's harmonic phonons, and in part a learned potential's expansion of a structure that it relaxed and DFT didn't", "slope of the gap with temperature, zero-point shift of the gap: r²SCAN's harmonic phonons, and in part a learned potential's expansion of a structure that it relaxed and DFT didn't"], "in_general": "Second-order perturbation theory (Allen, Heine and Cardona, non-adiabatic) shifts the ground state's band edges by PBEsol's or r²SCAN's harmonic phonons, corrected for long polar waves. Thermal expansion comes from a learned potential, which relaxes the crystal itself, and its effect from the ground state's method. Anharmonicity, spin–orbit coupling and excitons are omitted. PBE's zero-point shifts mostly lie within 25% of measured ones (Miglio and others, 2020), and slopes are usually too gentle. A run that names no functional takes r²SCAN where the tool allows that for the crystal, and otherwise PBEsol. In our tests on 15 crystals, r²SCAN's zero-point shifts were 40% over measured ones at the median. PBEsol's shifts are ABINIT's or Quantum ESPRESSO 7.5's, with our own pseudopotentials. r²SCAN's are VASP's, from displaced supercells. Our scripts join the sums and work out α, the expansion, supercells' force constants and, outside ABINIT, the longest waves."}, "values": {"zero-point_shift_of_the_gap_with_r²SCAN's_phonons_in_meV": -35, "shift_of_the_gap_at_300_K_from_the_static_crystal's_with_r²SCAN's_phonons_in_meV": -76, "change_of_the_gap_with_temperature_near_300_K_with_r²SCAN's_phonons_in_meV/K": -0.206, "change_of_the_gap_with_temperature_near_300_K_at_a_fixed_lattice_with_r²SCAN's_phonons_in_meV/K": -0.185, "zero-point_shift_of_the_gap_at_a_fixed_lattice_with_r²SCAN's_phonons_in_meV": -32, "shift_of_the_gap_at_300_K_at_a_fixed_lattice_with_r²SCAN's_phonons_in_meV": -69, "band_gap_at_300_K_with_r²SCAN's_phonons_in_eV": 0.54, "Fröhlich_coupling_α_of_the_more_strongly_coupled_carrier_with_r²SCAN's_phonons": 0.2}, "structure": {"cell": {"a": 6.114}, "sites": [["Zr", "4a", 0, 0, 0], ["Ni", "4c", 0.25, 0.25, 0.25], ["Sn", "4b", 0.5, 0.5, 0.5]], "relaxed_in": "r²SCAN", "starting_structure": "a calculated one from the Materials Project"}, "notes_on_the_results": {"notes": ["The gap with temperature, by the non-adiabatic theory of Allen, Heine and Cardona in VASP, with r²SCAN's electrons and harmonic phonons in the ground state's own cell. Between the ground state's band edges this calculation has a gap of 0.59 eV.", "At a fixed lattice, zero-point motion moves the valence edge (at Γ) by +18 meV and the conduction edge (at X) by −14, and so the gap by −32. At 300 K these are +40, −29 and −69 meV.", "For comparison, the long-range field of polar phonons alone would bind a hole by 8 meV (α = 0.24, with ⟨√m⟩² = 1 electron masses), and an electron by 6 meV (α = 0.19, with ⟨√m⟩² = 0.68 electron masses). That is Fröhlich's αħω, with ε∞ = 19.3, ε₀ = 24.7 and a mean polar phonon of 32 meV. The Born charges and ε∞ are by perturbation theory in our DFT code, with r²SCAN.", "The phonons' mean energy is 22 meV. The atoms' root mean square displacements along one axis at 0 and 300 K are, in pm: Ni 3.9 and 6.7; Zr 3.4 and 6.3; Sn 3.3 and 6.4.", "The thermal expansion is by the quasi-harmonic approximation to first order, in the learned potential PET-OMAD, on a structure that the potential relaxed and DFT didn't. Put on the ground state's own cell, it changes the volume by +0.37% at 0 K and +0.91% at 300 K. In r²SCAN that moves the gap by −3 and −7 meV, with a slope of −0.021 meV/K near 300 K. A second learned potential, PET-MAD, gives its own expansion, likewise of a structure that it relaxed, by which the gap in r²SCAN moves by −3 and −7 meV, with a slope of −0.021 meV/K. Such potentials' expansions are typically 10 to 20% off measurement.", "In all, the gap lies −35 meV from the static crystal's at 0 K, and −76 meV at 300 K. Near 300 K it changes by −0.206 meV/K: −0.185 by vibrations and −0.021 by expansion. With r²SCAN's static gap of 0.61 eV, that leaves 0.54 eV at 300 K.", "The phonons were calculated in one supercell, of 48 atoms and with one wave vector for its electrons, and interpolated to a mesh of 28×28×28, with a correction for longer polar waves. Halving that mesh moves the shifts at 0 and 300 K by 1 and 0 meV, and the slope by 0.01 meV/K."], "on_the_method": {"caveats": ["A second learned potential, PET-MAD, gives its own expansion, likewise of a structure that it relaxed, by which the gap in r²SCAN moves by −3 and −7 meV, with a slope of −0.021 meV/K. Such potentials' expansions are typically 10 to 20% off measurement."]}}, "run_times": {"this_calculation": ["Our DFT code, r²SCAN single point, 8 runs (3 atoms): from 4 s (7×7×7 k-mesh) to 5 s (9×9×9 k-mesh) on 4 vCPUs (AMD EPYC), summing to 35 s.", "Our DFT code, r²SCAN DFPT permittivity and Born charges with their ground state (3 atoms, 7×7×7 k-mesh, 8×8×8 k-mesh for the field's response in a reduced basis): 83 s on 4 vCPUs (AMD EPYC).", "The learned potential PET-OMAD, relaxation, and quasi-harmonic phonons in supercells (3-atom unit cell): 22 s on 4 vCPUs (Intel Xeon).", "Our DFT code, r²SCAN single point with band energies, 7 runs (3 atoms, 7×7×7 k-mesh, bands at 33 k-points): 4 to 5 s each on 4 vCPUs (AMD EPYC), summing to 33 s.", "The learned potential PET-MAD, relaxation, and quasi-harmonic phonons in supercells (3-atom unit cell): 24 s on 4 vCPUs (Intel Xeon)."]}}